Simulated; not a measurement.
{"formula": "CoC14H10O6·3H2O", "space_group": "P-1", "property": "a calculation that gave no result", "of": {"calculation": "magnetocrystalline anisotropy", "settings": {"functional": "r2SCAN", "self-consistent": false}}, "method": {"name": "magnetocrystalline anisotropy, for the crystal as relaxed in r²SCAN+rVV10", "program": "dft"}, "notes": ["The remaining notes are on the crystal's structure and ground state.", "Without a U, the gap in r²SCAN+rVV10 of a compound with moments on an open d shell can be several times too narrow.", "r²SCAN+rVV10 can choose the wrong magnetic order, or give one to a crystal that really has none."], "structure": {"cell": {"a": 4.647, "b": 5.56, "c": 26.436, "alpha": 89.32, "beta": 90.49, "gamma": 85.87}, "sites": [["Co", "1a", 0, 0, 0], ["Co", "1f", 0.5, 0, 0.5], ["H", "2i", 0.049, 0.5333, 0.6384], ["H", "2i", 0.0461, 0.2955, 0.5056], ["H", "2i", 0.0502, 0.8673, 0.875], ["H", "2i", 0.0641, 0.4157, 0.2764], ["H", "2i", 0.0588, 0.1761, 0.8064], ["H", "2i", 0.0689, 0.9391, 0.4331], ["H", "2i", 0.1808, 0.5402, 0.9644], ["H", "2i", 0.2782, 0.379, 0.4652], ["H", "2i", 0.2006, 0.6351, 0.0967], ["H", "2i", 0.2497, 0.5464, 0.1952], ["H", "2i", 0.3088, 0.6801, 0.6747], ["H", "2i", 0.2722, 0.3231, 0.7279], ["H", "2i", 0.3148, 0.7213, 0.4288], ["H", "2i", 0.385, 0.737, 0.3426], ["H", "2i", 0.3765, 0.8104, 0.1419], ["H", "2i", 0.4114, 0.7311, 0.9686], ["C", "2i", 0.1656, 0.6976, 0.6416], ["C", "2i", 0.2051, 0.0818, 0.3138], ["C", "2i", 0.2024, 0.8484, 0.8442], ["C", "2i", 0.2075, 0.2538, 0.2759], ["C", "2i", 0.2079, 0.0168, 0.8062], ["C", "2i", 0.3486, 0.721, 0.5949], ["C", "2i", 0.3927, 0.8703, 0.3124], ["C", "2i", 0.4023, 0.6441, 0.8439], ["C", "2i", 0.4, 0.2208, 0.235], ["C", "2i", 0.4032, 0.3908, 0.1948], ["C", "2i", 0.4059, 0.9893, 0.766], ["C", "2i", 0.4084, 0.7007, 0.108], ["C", "2i", 0.4175, 0.1619, 0.7266], ["C", "2i", 0.485, 0.1353, 0.9329], ["O", "2i", 0.0304, 0.0966, 0.3547], ["O", "2i", 0.2339, 0.6784, 0.9837], ["O", "2i", 0.2348, 0.1849, 0.9495], ["O", "2i", 0.2495, 0.3187, 0.5001], ["O", "2i", 0.2183, 0.8375, 0.4515], ["O", "2i", 0.2695, 0.8834, 0.5628], ["O", "2i", 0.3475, 0.0439, 0.0535], ["O", "2i", 0.379, 0.492, 0.884], ["O", "2i", 0.4336, 0.4247, 0.4083]], "relaxed_in": "r²SCAN+rVV10", "starting_structure": "a measured one from the Crystallography Open Database"}, "ground_state": {"method": "r²SCAN+rVV10", "program": "dft", "energy_above_hull_meV_per_atom": 166, "magnetic_order": "antiferromagnetic", "kind_of_order_is_decided_in_this_method": false}, "notes_on_the_results": {"notes": ["The anisotropy is not settled, since the electrons did not reach self-consistency.", "The remaining notes are on the crystal's structure and ground state.", "Its volume ends 5% smaller than in the measured structure from which it began. The calculation leaves out thermal and zero-point expansion."]}, "run_times": {"this_calculation": ["r²SCAN single point with force-theorem magnetic anisotropy, stopped by an error (160 atoms, 12 k-points, spin-polarised): 17 min on 16 vCPUs (AMD EPYC).", "r²SCAN single point with force-theorem magnetic anisotropy, stopped by an error (160 atoms, 12 k-points, spin-polarised): 29 min on 32 vCPUs (AMD EPYC).", "r²SCAN single point with force-theorem magnetic anisotropy, with its SCF unconverged (160 atoms, 12 k-points, spin-polarised): 18 min on 16 vCPUs (AMD EPYC).", "Together these used 25 vCPU-hours."]}}